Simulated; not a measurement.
{"formula": "Pt14CuGe", "space_group": "Cmmm", "property": "electric field gradients and quadrupole couplings", "method": {"name": "r²SCAN", "program": "dft", "known_error": "These runs use's own PAW data, which differ from the ground state's."}, "notes": ["The gradients are for atoms at rest. Vzz is the tensor's principal value of largest size. A coupling is the size of eQVzz/h, for the isotope's tabulated quadrupole moment Q (Stone, IAEA, INDC(NDS)-0833, 2021). A site's number counts its element's sites in the structure's order.", "Spin–orbit coupling is left out, which can move the gradients at and beside Pt. In our tests it moved some heavy elements' by next to nothing, and Bi's in Bi₂Se₃ by over half."], "caution": "Some of these results are doubtful; see the notes after them.", "structure": {"cell": {"a": 5.45, "b": 9.46, "c": 9.444}, "sites": [["Pt", "2a", 0, 0, 0], ["Pt", "2b", 0.5, 0, 0], ["Pt", "4e", 0.25, 0.25, 0], ["Pt", "4f", 0.25, 0.25, 0.5], ["Pt", "8n", 0, 0.2525, 0.2508], ["Pt", "8o", 0.2478, 0, 0.2647], ["Cu", "2c", 0.5, 0, 0.5], ["Ge", "2d", 0, 0, 0.5]], "relaxed_in": "r²SCAN", "starting_structure": "a guess, made by putting other elements into a known structure and scaling its cell"}, "values": {"sites": {"Pt1": {"Vzz_1e21_V_per_m2": 6.69, "asymmetry": 0.27, "Vzz_axis": "along b"}, "Pt2": {"Vzz_1e21_V_per_m2": -5.03, "asymmetry": 0.31, "Vzz_axis": "along c"}, "Pt3": {"Vzz_1e21_V_per_m2": -1.72, "asymmetry": 0.44, "Vzz_axis": "along c"}, "Pt4": {"Vzz_1e21_V_per_m2": -7.96, "asymmetry": 0.8, "Vzz_axis": "at 65° to its shortest bond (to Pt)"}, "Pt5": {"Vzz_1e21_V_per_m2": 2.84, "asymmetry": 0.37, "Vzz_axis": "along a (towards a neighbouring Pt)"}, "Pt6": {"Vzz_1e21_V_per_m2": -6.51, "asymmetry": 0.32, "Vzz_axis": "at 85° to its shortest bond (to Ge)"}, "Cu": {"Vzz_1e21_V_per_m2": 3.19, "asymmetry": 0.02, "isotope": "63Cu", "quadrupole_coupling_size_MHz": 17.0, "highest_NQR_line_MHz": 8.49}, "Ge": {"Vzz_1e21_V_per_m2": 5.45, "asymmetry": 0.79, "isotope": "73Ge", "quadrupole_coupling_size_MHz": 25.8, "highest_NQR_line_MHz": 4.08}}}, "ground_state": {"method": "r²SCAN", "program": "dft", "energy_above_hull_meV_per_atom": 45, "magnetic_order": "none"}, "notes_on_the_results": {"notes": ["At Pt1, a coarser mesh of k-points changes the gradient by 8%.", "At Pt2, a coarser mesh of k-points changes the gradient by 14%.", "At Pt3, a coarser mesh of k-points changes the gradient by 14%.", "By Löwdin's projections in the DFT code, Pt1's d orbitals hold 8.97 electrons, and dxy + dx²−y² − (dxz + dyz)/2 − dz² is +0.09, with z along the axis of Vzz; Pt4's d orbitals hold 9.02 electrons, and dxy + dx²−y² − (dxz + dyz)/2 − dz² is −0.04, with z along the axis of Vzz; Pt6's d orbitals hold 8.98 electrons, and dxy + dx²−y² − (dxz + dyz)/2 − dz² is +0.01, with z along the axis of Vzz. These counts move charge from anions to cations, so they compare only between sites with like neighbours, and to about 0.03 electron. A positive imbalance makes Vzz more positive, but uneven p orbitals, which aren't counted, often outweigh it.", "The gradient at Pt1, Pt2, Pt3, Pt4, Pt5 and Pt6 is what is left of large parts that cancel.", "At Cu and Ge, a coarser mesh of k-points may change the gradient by up to a quarter, or by 0.04 × 10²¹ V/m² where it is small.", "We haven't compared a gradient at Pt1, Pt2, Pt3, Pt4, Pt5 and Pt6 with measurement, so the known error doesn't cover it.", "The remaining notes are on the crystal's structure and ground state.", "The crystal's relaxation began in space group Amm2 with 16 atoms in the primitive cell, and ended within 0.03 Å of the higher symmetry of space group Cmmm."]}, "run_times": {"this_property": ["r²SCAN single point with electric field gradients (16 atoms, 768 k-points): 5.7 min on 4 vCPUs (Intel Xeon).", "r²SCAN single point with electric field gradients on a coarser k-mesh as a check (16 atoms, 384 k-points): 76 s on 4 vCPUs (Intel Xeon).", "r²SCAN single point (16 atoms, 864 k-points): 2.1 min on 16 vCPUs (Intel Xeon).", "Together these used 61 vCPU-minutes."]}}